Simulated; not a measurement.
{"formula": "C22H18CuN2O18Yb2", "space_group": "P-1", "property": "magnetic ground state among collinear orders", "method": {"name": "r²SCAN+rVV10", "program": "dft", "known_error": "On compounds of Ce, Yb and the actinides in our tests, it told rightly whether a magnet has a net moment or is an antiferromagnet in 29 of 41, and gave moments to 30 of 43 that have no magnetic order. Its competing phases and elements may have used any of our builds. Put on one zero, their energies agreed within 0.13 meV per atom in nine of ten, but about one magnetic run in fifty ended in another state."}, "notes": ["The moments are spins alone, and a site's is that within a sphere whose radius is about 0.4 of its atom's shortest bond.", "A label such as O4 counts that element's sites, in the structure's order.", "The values with spin–orbit coupling rest on a further run, with no atom moved and the spins started along c. All the others leave it out.", "r²SCAN binds trivalent Yb too weakly, by about 0.6 eV for each Yb atom beyond its usual error, and divalent YbCl₂ by 0.4, in our tests against measurement. It also puts Yb's filled 4f levels too high, which narrows the gap of a compound of divalent Yb or closes it. r²SCAN binds monovalent Cu in oxides too weakly against divalent Cu and the metal, by about 0.1 eV for each Cu atom in our test against measurement. So it makes Cu₂O unstable against CuO and Cu, though the real one is stable.", "Beside the open 4f shell of trivalent Ce, Eu or Yb, the gap in r²SCAN+rVV10 usually opens at the 4f levels, and was 4 to 8 times too narrow in our tests on five oxides."], "caution": "Some of these results are doubtful; see the notes after them.", "values": {"magnetic_order": "ferrimagnetic", "kind_of_order_is_decided_in_this_method": false, "net_moment_μB_per_formula_unit": 1.0, "magnetisation_T": 0.019, "site_moments_μB": {"N": -0.05, "Yb": 0.92, "Cu": -0.64, "O4": -0.06}, "with_spin_orbit": {"sizes_of_spin_moments_μB": {"Yb": 0.84, "Cu": 0.65}, "net_spin_moment_μB_per_formula_unit": 0.83}, "without_it_on_the_same_k_points": {"sizes_of_spin_moments_μB": {"Yb": 0.92, "Cu": 0.64}, "net_spin_moment_μB_per_formula_unit": 1.0}, "list_of_orders": [{"order": "spins opposed in all of the Cu–Cu pairs at 6.45 Å, none of the Yb–Yb pairs at 3.97 Å, all of the Cu–Yb pairs at 5.74 Å and all at 7.29 Å", "energy_meV_per_magnetic_atom": -5.9}, {"order": "spins opposed in all of the Cu–Cu pairs at 6.45 Å, none of the Yb–Yb pairs at 3.97 Å, all of the Cu–Yb pairs at 5.74 Å and none at 7.29 Å", "energy_meV_per_magnetic_atom": -5.9}, {"order": "spins opposed in all of the Cu–Cu pairs at 6.45 Å, all of the Yb–Yb pairs at 3.97 Å, all of the Cu–Yb pairs at 5.74 Å and all at 7.29 Å", "energy_meV_per_magnetic_atom": -5.9}, {"order": "the ground state's order (spins opposed in none of the Cu–Cu pairs at 6.45 Å, none of the Yb–Yb pairs at 3.97 Å, all of the Cu–Yb pairs at 5.74 Å and all at 7.29 Å)", "energy_meV_per_magnetic_atom": -5.4}, {"order": "parallel spins", "energy_meV_per_magnetic_atom": 0}]}, "structure": {"cell": {"a": 6.455, "b": 7.861, "c": 12.916, "alpha": 102.68, "beta": 91.3, "gamma": 101.46}, "sites": [["N", "2i", 0.2137, 0.8899, 0.0498], ["H", "2i", 0.0037, 0.9465, 0.3666], ["H", "2i", 0.0767, 0.6302, 0.9799], ["H", "2i", 0.1023, 0.2244, 0.2963], ["H", "2i", 0.146, 0.8279, 0.2723], ["H", "2i", 0.1523, 0.3027, 0.4207], ["H", "2i", 0.2153, 0.8893, 0.5162], ["H", "2i", 0.3793, 0.9942, 0.4295], ["H", "2i", 0.3597, 0.5101, 0.0601], ["H", "2i", 0.3326, 0.2753, 0.8348], ["Yb", "2i", 0.4302, 0.5748, 0.6497], ["Cu", "1a", 0, 0, 0], ["C", "2i", 0.0875, 0.8362, 0.3513], ["C", "2i", 0.0731, 0.3313, 0.6496], ["C", "2i", 0.209, 0.7159, 0.0312], ["C", "2i", 0.2694, 0.8722, 0.436], ["C", "2i", 0.2739, 0.9205, 0.7757], ["C", "2i", 0.3522, 0.1974, 0.1179], ["C", "2i", 0.369, 0.6521, 0.0737], ["C", "2i", 0.3726, 0.0087, 0.1114], ["C", "2i", 0.3873, 0.7226, 0.4155], ["C", "2i", 0.4591, 0.045, 0.8447], ["C", "2i", 0.4618, 0.2277, 0.8663], ["O", "2i", 0.0932, 0.926, 0.8058], ["O", "2i", 0.1301, 0.3694, 0.5619], ["O", "2i", 0.1587, 0.4308, 0.7363], ["O", "2i", 0.2028, 0.2188, 0.0598], ["O", "2i", 0.2152, 0.2882, 0.3518], ["O", "2i", 0.3125, 0.8271, 0.6877], ["O", "2i", 0.4422, 0.6686, 0.3234], ["O", "2i", 0.43, 0.6464, 0.4885], ["O", "2i", 0.481, 0.3243, 0.1752]], "relaxed_in": "r²SCAN+rVV10", "starting_structure": "a measured one from the Crystallography Open Database"}, "ground_state": {"method": "r²SCAN+rVV10", "program": "dft", "energy_above_hull_meV_per_atom": 155}, "notes_on_the_results": {"notes": ["By their coarse meshes of k-points, the list's energies can be several meV off.", "The magnetic order is undecided, since the lowest states are too close to rank with confidence. One of them has opposed spins and no net moment, and the values are for another. Spins are parallel out to 3.97 Å, and opposed in all of the Cu–Yb pairs at 5.74 Å and in all at 6.08 Å.", "No state is clearly lower than this one, of those found from 18 collinear starts. The list's distances and energies, per Yb or Cu atom, are from rougher runs with fewer k-points, on the structure relaxed from parallel spins. With the two compared states relaxed and with the full k-points, this state lies 5.9 meV per Yb or Cu atom below parallel spins. The list leaves out further states, from −5.8 up.", "The ground state's band edges weren't searched for again with spin–orbit coupling, so its gap with that may be too wide."]}}